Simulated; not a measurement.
{"formula": "MgCN2", "space_group": "R-3m", "property": "orbital make-up of the electronic states", "method": {"name": "r²SCAN, with Löwdin's projections of the states", "program": "our DFT code", "known_error": "In our tests on 61 crystals, our DFT code and VASP agreed within 0.05 eV on a centre and 1 point on a share nine times in ten, but another choice of orbitals often changes a share by 10 to 60% of itself, and typically moves a centre by 0.1 eV, or by 0.3 for an early metal's d and 0.7 for a metal's p."}, "notes": ["Our DFT code projects the states on free atoms' orbitals, made orthogonal by Löwdin's method, and our own script averages over energy, so counts and shares are approximate.", "A shell's centre is the mean energy of the middle 80% of its filled states, over all its element's atoms, and its marks are the means around their 10% and 90% points. Its count includes its share of the bonds, so a formally empty shell has one too.", "What a shell has below the lowest energy that is counted, as in the 2s bands of N, O and F, is left out, so its count can be short.", "Energies are from the valence-band top, and states are counted down to −12 eV. A shell may have gaps between its marks, so its centre is a mean and needn't be a level. Weight in a distant band can pull a mark far out, and the centre too.", "The shares of the highest filled and the lowest empty state are means over any states that are degenerate with them. Those within 0.3 eV can differ, since a flatter band nearby can outweigh that state.", "The rest of the states lies in shells that aren't named, such as most elements' outer s, or in no orbital, as between the atoms. Most metals' empty p shells aren't projected on, so their neighbours' counts and shares take in part of that weight.", "The remaining notes are on the crystal's structure and ground state.", "The gap in r²SCAN is typically 20 to 30% too narrow, by our tests."], "caution": "The crystal's structure or ground state is in some doubt; see the notes after the results.", "values": {"filled_shells": {"C 2p": {"electrons_per_atom": 1.9, "centre_eV": -5.05, "lower_mark_eV": -6.4, "upper_mark_eV": -4.2}, "N 2p": {"electrons_per_atom": 4.2, "centre_eV": -3.61, "lower_mark_eV": -6.8, "upper_mark_eV": -0.7}}, "shares_within_0.3_eV_of_the_valence_band_top_percent": {"N 2p": 98, "the rest": 2}, "shares_within_0.3_eV_of_the_conduction_band_bottom_percent": {"C 2p": 47, "N 2p": 27, "the rest": 26}, "shares_of_the_highest_filled_state_percent": {"N 2p": 99, "the rest": 1}, "shares_of_the_lowest_empty_state_percent": {"C 2p": 47, "N 2p": 25, "the rest": 28}}, "structure": {"cell": {"a": 3.264, "c": 14.125}, "sites": [["Mg", "3a", 0, 0, 0], ["C", "3b", 0, 0, 0.5], ["N", "6c", 0, 0, 0.4134]], "relaxed_in": "r²SCAN", "starting_structure": "a calculated one from the Materials Project"}, "ground_state": {"method": "r²SCAN", "program": "our DFT code", "energy_above_hull_meV_per_atom": 0, "magnetic_order": "none"}, "notes_on_the_results": {"notes": ["The remaining notes are on the crystal's structure and ground state.", "Learned potentials relaxed some other structures of this formula and put them higher, and DFT didn't calculate them, so one may still be lower."]}, "run_times": {"this_property": ["Our DFT code, r²SCAN single point with density of states (4 atoms, 9×9×9 k-mesh, 20×20×20 k-mesh for the density of states): 9 s on 4 vCPUs (Intel Xeon)."]}}